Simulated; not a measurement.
{"conductor": "RuAl (CsCl type)", "space_group": "Pm-3m (221)", "shape": "a free-standing (100) film with both faces ending in Al", "atoms_in_the_bare_cut's_repeat": "Al4Ru3", "cover_on_the_upper_face": "N", "nominal_thickness_nm_at_r²SCAN's_lattice": 1.04, "series": ["The (100) films of RuAl (CsCl type) with both faces ending in Al, with N on the upper face", "Covers on the 1.04 nm (100) film of RuAl (CsCl type) with both faces ending in Al"], "about": "The ballistic conductance counts the channels that are open along the current, with the atoms at rest. It's the most that this perfect periodic structure could pass, with ideal contacts, and isn't a resistivity: a real line conducts far less once it's longer than a mean free path, and roughness can scatter its surface's states most.", "method": "Plane-wave PAW DFT in VASP, in r²SCAN, PBEsol and RPBE, at 450 eV, with the datasets N, Al and Ru_pv, about 13 Å of vacuum and no dipole correction. The structure is r²SCAN's, and in PBEsol and RPBE it's scaled evenly to that method's own bulk volume, without being relaxed again. The self-consistent run, which gives the work function, has a Gaussian smearing of 0.06 eV, and k-points that span 60 Å or more. In its fixed potential we took the bands and their slopes at 1012 k-points in r²SCAN, on a mesh that is 3 times as fine near the Fermi level. Our own script then continued each level linearly across its cell of that mesh, found the chemical potential at 300 K, and averaged the number of open channels over the electrons' energies. The bulk's values are calculated likewise, along the same direction. The nominal thickness is that of a layer that holds the conductor's atoms at the bulk's mean volume for an atom. The adsorption energy is over the bare film and half of a molecule of N2, at 0 K and with no zero-point energy, so a negative one binds. 1 fΩ m² is 10⁻¹⁵ Ω m², and one quantum is 77.5 µS.", "structure_found_by": "It's a flat cut through the crystal. It keeps r²SCAN's bulk lattice along its plane, in the shortest repeat. PBEsol relaxed all its atoms, both as cut and from a shaken start with no symmetry. The shaken one ended no lower, to within 4 meV, so r²SCAN then relaxed the other. Longer repeats and other packings weren't searched, so it needn't be the lowest form, and a real film might reconstruct or break up. One N atom in each 2 of those repeats was then set on the upper face at 6 places in turn, and the whole film was shaken and relaxed in PBEsol. Those ended up to 0.03 eV apart, and r²SCAN relaxed the lowest, in any symmetry that it nearly had and that cost it no energy. It did the same for the next that was over 0.02 eV higher, and this is the lower of the two. Other coverages, other orders and starts beneath the face weren't tried. The cover has one atom in every 2 repeats of the bare film, or 5.6 per nm². It's perfectly ordered, so it changes the bands but scatters nothing. Its atoms lie 4.2 Å apart, in rows that are 4.2 Å apart and run at 45° to [010] and 0° to [011]. r²SCAN's relaxation has 0.1 eV of smearing, and k-points that span 40 Å or more. With those it also tried a start with parallel moments and one with mixed signs. No moment of 0.1 μB stayed that lowers the cell by 3 meV, so the final runs start with no spin.", "tests": "Our sums gave free electrons' exact conductance within 1% in one, two and three dimensions, but they can miscount at a node or a small gap, usually upwards, unless the mesh there is very fine. Several metals' bulk conductances are within about 1% of those that a second code, our DFT code, gave by another method, and CoSi's and CuAl2's within 3%. A finer mesh moved most tested bulks' by at most about 1%. In seven films, of Cu, Ru, Mo, NiAl, MoP, CoSi and NbAs, a cutoff of 600 eV, 5 Å more vacuum, denser k-points or a finer mesh for the bands moved r²SCAN's conductance by at most 1.1%, its excess energy by 0.4% and its work function by 0.03 eV (0.7%). ", "lab_check": "The conductance hasn't been checked against measurements. The work functions missed our check, on 24 clean faces of ten elements, in films of 1.5 nm or more, against Derry, Kern and Worth's recommended values (as arXiv:1902.07811 quotes them). On average r²SCAN's were 0.28 eV (5.9%) off, PBEsol's 0.20 eV (4.2%) and RPBE's 0.41 eV (8.7%), mostly too low, where our mark was 5%. Their changes between faces were 38 to 43% off, against a mark of 35%, though about 89% had the right sign.", "results": {"r²SCAN": {"ballistic_conductance_along": {"[010]": {"in_quanta_of_2e2_over_h_per_nm_of_width": 7.75, "per_area_of_the_cross_section_per_fOhm_m2": 0.575, "the_bulk's_per_fOhm_m2": 1.27, "over_the_bulk's": 0.454, "over_the_bare_film's": 0.761, "quanta_with_the_chemical_potential_shifted_by_eV": {"-0.2": 9.63, "-0.1": 8.36, "+0.1": 7.29, "+0.2": 6.75}, "conductivity_over_the_bulk's_if_all_states_had_one_lifetime": 0.486}, "[011]": {"in_quanta_of_2e2_over_h_per_nm_of_width": 7.5, "per_area_of_the_cross_section_per_fOhm_m2": 0.557, "the_bulk's_per_fOhm_m2": 1.36, "over_the_bulk's": 0.409, "over_the_bare_film's": 0.745, "quanta_with_the_chemical_potential_shifted_by_eV": {"-0.2": 9.73, "-0.1": 8.21, "+0.1": 6.97, "+0.2": 6.42}, "conductivity_over_the_bulk's_if_all_states_had_one_lifetime": 0.449}}, "density_of_states_at_the_chemical_potential_per_eV_and_atom_of_the_conductor": 0.252, "the_bulk's_density_of_states": 0.773, "mean_of_the_two_faces'_work_functions_eV": 3.57, "adsorption_energy_eV_per_atom": -0.06}, "PBEsol": {"lengths_scaled_by": 0.9978, "ballistic_conductance_along": {"[010]": {"in_quanta_of_2e2_over_h_per_nm_of_width": 8.08, "per_area_of_the_cross_section_per_fOhm_m2": 0.601, "the_bulk's_per_fOhm_m2": 1.28, "over_the_bulk's": 0.469, "over_the_bare_film's": 0.743, "quanta_with_the_chemical_potential_shifted_by_eV": {"-0.2": 10.6, "-0.1": 9.36, "+0.1": 7.35, "+0.2": 6.76}, "conductivity_over_the_bulk's_if_all_states_had_one_lifetime": 0.478}, "[011]": {"in_quanta_of_2e2_over_h_per_nm_of_width": 7.72, "per_area_of_the_cross_section_per_fOhm_m2": 0.574, "the_bulk's_per_fOhm_m2": 1.37, "over_the_bulk's": 0.419, "over_the_bare_film's": 0.719, "quanta_with_the_chemical_potential_shifted_by_eV": {"-0.2": 10.7, "-0.1": 9.15, "+0.1": 6.99, "+0.2": 6.58}, "conductivity_over_the_bulk's_if_all_states_had_one_lifetime": 0.44}}, "density_of_states_at_the_chemical_potential_per_eV_and_atom_of_the_conductor": 0.317, "the_bulk's_density_of_states": 0.794, "mean_of_the_two_faces'_work_functions_eV": 3.61, "adsorption_energy_eV_per_atom": -0.05}, "RPBE": {"lengths_scaled_by": 1.0125, "ballistic_conductance_along": {"[010]": {"in_quanta_of_2e2_over_h_per_nm_of_width": 7.79, "per_area_of_the_cross_section_per_fOhm_m2": 0.571, "the_bulk's_per_fOhm_m2": 1.24, "over_the_bulk's": 0.46, "over_the_bare_film's": 0.748, "quanta_with_the_chemical_potential_shifted_by_eV": {"-0.2": 10.4, "-0.1": 8.96, "+0.1": 7.18, "+0.2": 6.55}, "conductivity_over_the_bulk's_if_all_states_had_one_lifetime": 0.481}, "[011]": {"in_quanta_of_2e2_over_h_per_nm_of_width": 7.48, "per_area_of_the_cross_section_per_fOhm_m2": 0.548, "the_bulk's_per_fOhm_m2": 1.33, "over_the_bulk's": 0.413, "over_the_bare_film's": 0.73, "quanta_with_the_chemical_potential_shifted_by_eV": {"-0.2": 10.4, "-0.1": 8.76, "+0.1": 6.84, "+0.2": 6.39}, "conductivity_over_the_bulk's_if_all_states_had_one_lifetime": 0.444}}, "density_of_states_at_the_chemical_potential_per_eV_and_atom_of_the_conductor": 0.307, "the_bulk's_density_of_states": 0.855, "mean_of_the_two_faces'_work_functions_eV": 3.48, "adsorption_energy_eV_per_atom": 0.3}}, "agreement_on_the_conductance_per_area": {"[010]": {"range_across_methods_as_percent_of_their_mean": 5, "it_is": "below the bulk's in every method"}, "[011]": {"range_across_methods_as_percent_of_their_mean": 5, "it_is": "below the bulk's in every method"}}, "inside_the_film": {"about": "In r²SCAN. The shares of the conductance along [010] weigh each state by its projections on the atoms' spheres, which favour d orbitals.", "layers": 7, "spacings_of_the_top_layers_in_the_bulk_and_here_A": [[1.492, 1.269], [1.492, 1.592], [1.492, 1.431]], "the_cover": {"atoms_per_nm2": 5.6, "height_over_the_conductor's_highest_atom_A": 0.62, "bonds_within_1.25_times_its_shortest_A": {"Al": [1.78, 1.78]}, "percent_of_the_conductance": 1.9}, "percent_of_the_conductance_by_layer_from_the_top": [["Al2", 0.8], ["Ru2", 22.6], ["Al2", 1.4], ["Ru2", 45.0], ["Al2", 1.4], ["Ru2", 25.1], ["Al2", 1.9]]}, "structure_in_r²SCAN": {"repeat_A": [[2.983, 2.983, 0.0], [-2.983, 2.983, 0.0]], "currents'_directions": {"[010]": [1.0, 0.0, 0.0], "[011]": [0.707, 0.707, 0.0]}, "atoms_A": [["Al", 1.538, 1.495, 7.748], ["Ru", 3.032, 2.986, 8.971], ["Al", 1.544, 1.495, 10.533], ["Ru", 3.032, 2.991, 12.017], ["Al", 1.578, 1.495, 13.448], ["Ru", 3.032, 3.059, 15.04], ["Al", 1.712, 1.495, 16.309], ["Al", 1.543, 4.478, 7.748], ["Ru", 3.032, 5.971, 8.971], ["Al", 1.538, 4.478, 10.533], ["Ru", 3.032, 5.965, 12.017], ["Al", 1.504, 4.478, 13.448], ["Ru", 3.032, 5.898, 15.04], ["Al", 1.369, 4.478, 16.309], ["N", 0.049, 1.495, 16.933]]}, "run_times": ["r²SCAN relaxation of a bulk crystal, in VASP, 3 runs (1 to 2 atoms): 12 to 28 s each on 16 vCPUs (AMD EPYC).", "r²SCAN bands of a bulk crystal, in VASP (2 atoms): 431 s on 16 vCPUs (Intel Xeon).", "PBEsol relaxation of a bulk crystal, in VASP, 4 runs (1 to 2 atoms): 6 to 12 s each on 16 vCPUs (AMD EPYC, Intel Xeon).", "PBEsol bands of a bulk crystal, in VASP (2 atoms): 132 s on 16 vCPUs (Intel Xeon).", "RPBE relaxation of a bulk crystal, in VASP, 4 runs (1 to 2 atoms): 6 to 16 s each on 16 vCPUs (AMD EPYC).", "RPBE bands of a bulk crystal, in VASP (2 atoms): 176 s on 16 vCPUs (Intel Xeon).", "PBEsol relaxation of a film, in VASP, 10 runs (7 to 15 atoms): 54 to 1,820 s each on 16 vCPUs (AMD EPYC, Intel Xeon).", "r²SCAN relaxation of a film, in VASP, 3 runs (7 to 15 atoms): 167 to 919 s each on 16 vCPUs (AMD EPYC).", "r²SCAN single point of a film, in VASP, 7 runs (7 to 15 atoms): 101 to 1,283 s each on 16 vCPUs (AMD EPYC, Intel Xeon).", "r²SCAN bands of a film, in VASP, 2 runs (7 to 15 atoms): 3,374 to 6,771 s each on 16 vCPUs (AMD EPYC, Intel Xeon).", "r²SCAN single point of a bulk crystal, in VASP, 2 runs (1 to 2 atoms): 20 to 62 s each on 16 vCPUs (AMD EPYC, Intel Xeon).", "PBEsol bands of a film, in VASP, 2 runs (7 to 15 atoms): 835 to 6,702 s each on 16 vCPUs (AMD EPYC).", "PBEsol single point of a bulk crystal, in VASP, 2 runs (1 to 2 atoms): 5 to 20 s each on 16 vCPUs (AMD EPYC).", "RPBE bands of a film, in VASP, 2 runs (7 to 15 atoms): 711 to 5,147 s each on 16 vCPUs (AMD EPYC, Intel Xeon).", "RPBE single point of a bulk crystal, in VASP, 2 runs (1 to 2 atoms): 37 to 64 s each on 16 vCPUs (AMD EPYC).", "r²SCAN relaxation of a molecule, in VASP, 2 runs (2 atoms): 21 to 35 s each on 16 vCPUs (AMD EPYC).", "r²SCAN single point of a molecule, in VASP (2 atoms): 20 s on 16 vCPUs (AMD EPYC).", "PBEsol single point of a film, in VASP (7 atoms): 98 s on 16 vCPUs (Intel Xeon).", "PBEsol relaxation of a molecule, in VASP, 2 runs (2 atoms): 8 to 25 s each on 16 vCPUs (AMD EPYC, Intel Xeon).", "PBEsol single point of a molecule, in VASP (2 atoms): 11 s on 16 vCPUs (AMD EPYC).", "RPBE single point of a film, in VASP (7 atoms): 89 s on 16 vCPUs (AMD EPYC).", "RPBE relaxation of a molecule, in VASP, 2 runs (2 atoms): 7 to 18 s each on 16 vCPUs (AMD EPYC, Intel Xeon).", "RPBE single point of a molecule, in VASP (2 atoms): 19 s on 16 vCPUs (AMD EPYC)."]}